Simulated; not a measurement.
{"formula": "Ca4HfN4", "space_group": "P-1", "property": "electric field gradients and quadrupole couplings", "method": {"name": "r²SCAN", "program": "dft", "known_error": "In our tests on 74 crystals, 83 quadrupole couplings of various elements lay typically 10% from the measured ones, and within 25% four times in five, though small ones can be far off."}, "notes": ["The gradients are for atoms at rest. Vzz is the tensor's principal value of largest size. A coupling is the size of eQVzz/h, for the isotope's tabulated quadrupole moment Q (Stone, IAEA, INDC(NDS)-0833, 2021). A site's number counts its element's sites in the structure's order.", "Spin–orbit coupling is left out, which can move the gradients at and beside Hf. In our tests it moved some heavy elements' by next to nothing, and Bi's in Bi₂Se₃ by over half.", "The remaining notes are on the crystal's structure and ground state.", "The gap in r²SCAN is typically 20 to 30% too narrow, by our tests."], "structure": {"cell": {"a": 6.095, "b": 6.099, "c": 9.253, "alpha": 84.8, "beta": 70.78, "gamma": 68.45}, "sites": [["Ca", "2i", 0.0407, 0.2462, 0.4032], ["Ca", "2i", 0.2639, 0.2444, 0.9924], ["Ca", "2i", 0.3099, 0.7311, 0.8075], ["Ca", "2i", 0.4505, 0.2635, 0.5738], ["Hf", "2i", 0.1062, 0.7192, 0.2367], ["N", "2i", 0.0741, 0.4878, 0.802], ["N", "2i", 0.1848, 0.0155, 0.6159], ["N", "2i", 0.3029, 0.5141, 0.3779], ["N", "2i", 0.3061, 0.8459, 0.0477]], "relaxed_in": "r²SCAN", "starting_structure": "a calculated one from the Materials Project"}, "values": {"sites": {"Ca1": {"Vzz_1e21_V_per_m2": 5.12, "asymmetry": 0.35, "isotope": "43Ca", "quadrupole_coupling_size_MHz": 5.05, "highest_NQR_line_MHz": 1.07}, "Ca2": {"Vzz_1e21_V_per_m2": -4.84, "asymmetry": 0.47, "isotope": "43Ca", "quadrupole_coupling_size_MHz": 4.78, "highest_NQR_line_MHz": 1.0}, "Ca3": {"Vzz_1e21_V_per_m2": -3.58, "asymmetry": 0.04, "isotope": "43Ca", "quadrupole_coupling_size_MHz": 3.54, "highest_NQR_line_MHz": 0.757}, "Ca4": {"Vzz_1e21_V_per_m2": 4.6, "asymmetry": 0.18, "isotope": "43Ca", "quadrupole_coupling_size_MHz": 4.54, "highest_NQR_line_MHz": 0.97}, "Hf": {"Vzz_1e21_V_per_m2": -19.2, "asymmetry": 0.16, "isotope": "177Hf", "quadrupole_coupling_size_MHz": 1568, "highest_NQR_line_MHz": 335}, "N1": {"Vzz_1e21_V_per_m2": -1.99, "asymmetry": 0.52, "Vzz_axis": "at 18° to its shortest bond (to Hf)", "isotope": "14N", "quadrupole_coupling_size_MHz": 0.985, "highest_NQR_line_MHz": 0.867}, "N2": {"Vzz_1e21_V_per_m2": -2.07, "asymmetry": 0.54, "Vzz_axis": "at 21° to its shortest bond (to Hf)", "isotope": "14N", "quadrupole_coupling_size_MHz": 1.02, "highest_NQR_line_MHz": 0.904}, "N3": {"Vzz_1e21_V_per_m2": -2.1, "asymmetry": 0.7, "Vzz_axis": "at 19° to its shortest bond (to Hf)", "isotope": "14N", "quadrupole_coupling_size_MHz": 1.04, "highest_NQR_line_MHz": 0.958}, "N4": {"Vzz_1e21_V_per_m2": -3.09, "asymmetry": 0.31, "Vzz_axis": "towards a neighbouring Hf", "isotope": "14N", "quadrupole_coupling_size_MHz": 1.53, "highest_NQR_line_MHz": 1.26}}}, "ground_state": {"method": "r²SCAN", "program": "dft", "energy_above_hull_meV_per_atom": 0, "magnetic_order": "none"}, "notes_on_the_results": {"notes": ["By Löwdin's projections, N2's p orbital along the axis of Vzz holds 1.47 electrons, and the two across it 1.43 each on average; N3's p orbital along the axis of Vzz holds 1.47 electrons, and the two across it 1.43 each on average; N4's p orbital along the axis of Vzz holds 1.48 electrons, and the two across it 1.41 each on average. These counts move charge from anions to cations, so they compare only between sites with like neighbours, and to about 0.03 electron. In our tests an imbalance of under 0.2 electron followed the gradient poorly."]}, "run_times": {"this_property": ["r²SCAN single point with electric field gradients (18 atoms, 140 k-points): 12 s on 16 vCPUs (AMD EPYC).", "r²SCAN single point (18 atoms, 140 k-points): 18 s on 16 vCPUs (AMD EPYC).", "Together these used 8.0 vCPU-minutes."]}}